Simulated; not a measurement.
{"formula": "Ag3PO4", "space_group": "R3c", "property": "lattice thermal conductivity", "of": {"temperature_K": 600}, "method": {"name": "the phonons' Boltzmann equation with three-phonon, four-phonon and isotope scattering, and wave-like tunnelling between branches, on forces from r²SCAN", "program": "The DFT code, phono3py 4.13 and FourPhonon 1.3, with our own scripts for the force constants", "known_error": "In our tests near 300 K, some in PBEsol, crystals that were too anharmonic for this method or had imaginary modes came out at 0.3 to 4 times the measured value."}, "notes": ["The crystal is taken as perfectly ordered, and any mixing of its elements on one kind of site, as in a solid solution, would usually lower the conductivity, and greatly if their masses differ widely.", "Wavevectors q are in the reciprocal axes of the conventional cell.", "The remaining notes are on the crystal's structure and ground state.", "r²SCAN puts Cu's and Ag's filled d levels too high, so such a compound's gap is typically 0.8 to 1.5 eV too narrow, and can close."], "caution": "Some of these results are doubtful; see the notes after them.", "values": {"conductivity_W_per_m_K": null}, "structure": {"cell": {"a": 8.51, "c": 10.457}, "sites": [["Ag", "18b", 0.0337, 0.2652, 0], ["P", "6a", 0, 0, 0.2318], ["O", "6a", 0, 0, 0.0815], ["O", "18b", 0.087, 0.1984, 0.2785]], "relaxed_in": "r²SCAN", "starting_structure": "a calculated one from the Alexandria database"}, "ground_state": {"method": "r²SCAN", "program": "dft", "energy_above_hull_meV_per_atom": 10, "magnetic_order": "none"}, "notes_on_the_results": {"notes": ["The conductivity isn't settled, since at 600 K the calculated widths of its phonons are on average 33.7% of their frequencies, counting none as over 100%, and we trust this perturbation theory only up to 8%. Without four-phonon scattering, whose calculated rates are unsure once they are so high, the mean width would be 17.3%. The fitted force constants give no imaginary phonon.", "The solution itself came to 0.72 W/(m K), as a mean over directions. That and the figures below may be far off, and count as no values. In our tests, crystals that were too anharmonic mostly came out at 0.4 to 0.9 times their measured conductivities, but CuI at 4 times. The force constants were fitted to the forces in 86 randomly displaced supercells, with Born charges found by perturbation theory with r²SCAN.", "The conductivity is the same in every direction, to within 0.1%.", "The heat capacity is 2.77 MJ/(m³ K). In displacements as large as classical thermal motion's, the cubic forces are 25% of the harmonic ones. The strongest bonds set that figure, which says little of a loosely held atom. Over all the modes, most of which carry little heat, the phonons' widths are on average 33.7% of their frequencies, and would be 17.3% without four-phonon scattering. Four-phonon collisions make 40% of the scattering of those that carry the heat.", "Half of the heat is carried by phonons below 49 cm⁻¹, and nine tenths below 406, in a spectrum that reaches 1029 and whose widest gap runs from 568 to 882. Half is carried by free paths of over 0.26 nm, in modes that hold 7.4% of the heat capacity. Half is carried by phonons that are faster than 1.3 km/s, and half by those that live longer than 0.32 ps. These medians follow whichever modes still carry the heat, so more scattering can raise them.", "By frequency, in steps of 100 cm⁻¹ from zero, the shares of the heat are 65, 18, 8, 0, 3 and 3%, with 4% above 600. By branch, counted from the lowest at each wavevector, the first 6 carry 20, 16, 4, 4, 3 and 3%, and the other 42 together 50%.", "These are the 8 modes with the largest shares of the heat on this mesh of 375 wavevectors, each with its number of equivalent wavevectors, its frequency, speed and lifetime, and their joint share: branch 1 at q = (1/5, 0, 0), ×6, 11 cm⁻¹, 1.6 km/s, 2.5 ps, 3.2%; branch 2 at q = (1/5, 0, 1/5), ×6, 13 cm⁻¹, 1.2 km/s, 5.1 ps, 3.0%; branch 2 at q = (1/5, 0, 0), ×6, 14 cm⁻¹, 1.6 km/s, 2.0 ps, 2.7%; branch 1 at q = (1/5, 0, 1/5), ×6, 10 cm⁻¹, 1.2 km/s, 4.5 ps, 2.7%; branch 1 at q = (0, 1/5, 1/5), ×6, 17 cm⁻¹, 1.5 km/s, 1.8 ps, 1.7%; branch 1 at q = (1/5, 0, 2/5), ×6, 18 cm⁻¹, 1.5 km/s, 2.2 ps, 1.6%; branch 1 at q = (1/5, 1/5, 1/5), ×12, 20 cm⁻¹, 1.3 km/s, 1.3 ps, 1.5%; branch 2 at q = (0, 1/5, 1/5), ×6, 18 cm⁻¹, 1.7 km/s, 1.1 ps, 1.3%. The modes nearest Γ also stand for the longer waves that the mesh misses, so their shares, and those of the lowest frequencies, depend on the mesh. The four-phonon rates are sampled at random, so the lifetime and share of a mode that is scattered mostly that way can be far off.", "It would be 14% higher without four-phonon scattering, the same with one isotope of each element, and the same by relaxation times, which treat every collision as resisting the flow. Tunnelling between modes gives 84% of it, or 0.60 W/(m K), which is left out of the shares of the heat above. In grains of 100 nm, whose walls scatter every phonon, it is 0.72 W/(m K), or 100% as much. That includes 0.60 W/(m K) of tunnelling, which was calculated again with the walls' scattering added to the modes' widths. Of the heat in those grains, tunnelling aside, half is carried below 51 cm⁻¹ and nine tenths below 410, and the lowest three branches carry 40%. Tunnelling isn't calculated again for the mean values without four-phonon scattering and with one isotope of each element, but is held at 0.60 W/(m K).", "By the fitted force constants, the lowest optical mode at Γ is 30 cm⁻¹, with 92% of its kinetic energy on Ag; and the lowest mode of the waves that double the cell, at q = (1/2, 0, 1/2), is 25 cm⁻¹, with 96% of its kinetic energy on Ag. Under 40 cm⁻¹ the fit can be off by tens of cm⁻¹, and can hide a weak instability. A mode can be low because its atoms are heavy, so these shares needn't show which atom is held most loosely.", "At 600 K its phonons are strongly damped. Heat then also shifts their frequencies, which is left out, and can change the value by a third or more.", "A separate calculation of its harmonic spectrum, by frozen waves, found no imaginary mode at its own wavevectors.", "The remaining notes are on the crystal's structure and ground state.", "The crystal lies 10 meV per atom above another structure of this formula, one built by analogy with a form of Ag₃VO₄, in space group C2/c."]}, "run_times": {"this_property": ["Drawing of randomly displaced supercells: 2 s on 4 vCPUs (AMD EPYC).", "r²SCAN single point, 80 runs: from 8 s (48 atoms, 9 k-points) to 45 s (80 atoms, 18 k-points) on 16 vCPUs (AMD EPYC), summing to 23 min.", "r²SCAN single point, 10 runs (48 atoms, 2×2×2 k-mesh): 19 to 24 s each on 4 vCPUs (AMD EPYC), summing to 3.6 min.", "r²SCAN DFPT permittivity and Born charges with their ground state (16 atoms, 108 k-points, further k-points of its own for the field's response): 48 s on 16 vCPUs (AMD EPYC).", "phono3py and FourPhonon, phonon Boltzmann transport with three-phonon scattering and randomly sampled four-phonon processes, after a fit of force constants to given forces (16 atoms, 375 three-phonon q-points): 2.7 min on 16 vCPUs (AMD EPYC).", "Together these used 7.2 vCPU-hours."]}}